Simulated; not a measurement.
{"formula": "Ti2NbAu", "space_group": "P4/mmm", "property": "optical response and colour of a metal", "method": {"name": "r²SCAN", "program": "dft", "known_error": "In our tests on 21 metals, its reflectance near 633 nm missed the measured one by 4 percentage points in the median, but by 19 to 28 in copper, TiN and AuAl₂, and in an earlier test by 38 in VN."}, "notes": ["The spectrum is that of independent particles, without local fields or spin–orbit coupling. The free electrons' damping isn't calculated, but taken as 0.1 eV. The transitions between bands are smeared by 0.1 eV, and their lifetimes, which would smooth peaks and dips, are left out.", "A reflectance is a flat surface's at normal incidence, and the colour is that of its mirror reflection in daylight. They and ε are means over polarisations. The film is free-standing and has that mean ε, and the sunlight is AM1.5G. The sphere is far smaller than the wavelength, and a value for a range is a mean over photon energy.", "r²SCAN puts the filled d bands of Au too high, so any transitions from them begin too low, in a true metal by some tenths of an eV.", "The lowest plasmon is taken as the first energy at which ε₁ rises through zero with an ε₂ under 2, or under 5 if that zero is sharp. The strongest peak of energy loss can lie far higher. Over 8 eV ε₁ often grazes zero, so the plasmon can be many eV wide, and another zero could have counted. Its energy hasn't been tested against measurement."], "caution": "The crystal's structure or ground state is in some doubt; see the notes after the results.", "values": {"unscreened_plasma_energy_of_free_electrons_eV": 4.55, "least_unscreened_plasma_energy_over_polarisations_eV": 3.89, "polarisation_of_plasmon_and_onset": "along c", "lowest_plasmon_eV": 14.74, "interband_onset_eV": null, "reflectance_percent": {"450 nm": 54, "550 nm": 63, "633 nm": 69, "650 nm": 69}, "permittivity_at_633_nm": {"ε1": -14, "ε2": 25}, "interband_ε2": {"0.5 eV": 98, "0.75 eV": 57, "1 eV": 50, "1.25 eV": 40, "1.5 eV": 40, "2 eV": 23, "3 eV": 14, "5 eV": 6.8}, "plasmonic_quality_−ε1/ε2_at_633_nm": 0.57, "colour_CIELAB": {"L*": 84, "a*": 1, "b*": 8, "C*": 8}, "sunlight_absorbed_by_an_opaque_piece_percent": 34, "daylight_through_a_10_nm_film_percent": 21, "width_of_hyperbolic_range_eV": 0.0, "absorption_of_a_small_sphere_in_water_um2_per_um3": {"400 to 700 nm": 15, "700 to 1350 nm": 3.4}, "mean_interband_ε2_from_800_to_2500_nm": 53}, "structure": {"cell": {"a": 4.471, "c": 3.347}, "sites": [["Ti", "2e", 0, 0.5, 0.5], ["Nb", "1a", 0, 0, 0], ["Au", "1c", 0.5, 0.5, 0]], "relaxed_in": "r²SCAN", "starting_structure": "a calculated one from the Alexandria database"}, "ground_state": {"method": "r²SCAN", "program": "dft", "energy_above_hull_meV_per_atom": 80, "magnetic_order": "none"}, "notes_on_the_results": {"notes": ["The free electrons' plasma energy is 4.55 eV (3.9 across c and 5.7 along c). The plasmon is given for light polarised along c, where the crystal conducts best. That polarisation's ε₁ first rises through zero at 1.48 eV, but with an ε₂ of 37 that is too damped to count as a plasmon. The lowest zero that is sharp, or has little loss, is the plasmon at 14.74 eV.", "Up to 8 eV, the mean ε₂ of the transitions between bands has a local peak of 7.8 at 6.1 eV. For light polarised along c, the ε₂ of the transitions between bands is already over 1 at 0.3 eV, the lowest energy that is looked at, so no onset is given. A clear window, in which it stays under 1 just above the plasmon, is looked for only where the plasmon lies under 5 eV.", "At 633 nm, depending on the polarisation, it reflects 67% across c and 73% along c, a contrast of 6 points.", "The absorption of a small sphere of it in water has no strong, clear peak between 0.5 and 5 eV, but rises to 74 μm² per μm³ by 5 eV. The sphere's plasmon needs ε₁ near −3.5 and a small ε₂.", "From 3.10 eV to 3.54 eV, ε₁ is negative for one polarisation and positive for another, and that is the widest of several such stretches. But to count as hyperbolic it has to be larger in size than ε₂ in both, and no such range is 0.05 eV wide. Within that stretch it comes nearest at 3.36 eV, where ε is 2.0 + 16i across c and −4.3 + 11i along c.", "The remaining notes are on the crystal's structure and ground state.", "The crystal lies 80 meV per atom above another structure of this formula, one from our own calculations in space group Ama2."]}, "run_times": {"this_property": ["r²SCAN single point with independent-particle optics (4 atoms, 882 k-points, 441-point k-mesh for the optics, 66 bands, k·p interpolation between the k-points): 26 s on 4 vCPUs (AMD EPYC)."]}}